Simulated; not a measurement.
{"formula": "Ta3SBr6Cl", "space_group": "P3m1", "property": "band gap", "method": {"name": "HSE06, without phonons or spin–orbit coupling, but for the values that name the coupling", "program": "dft", "known_error": "We have no test on such crystals, and in our tests on other compounds of early transition metals HSE06 was usually wider than the measured gap, mostly an edge of absorption, by 0.4 to 1.0 eV."}, "notes": ["The change that spin–orbit coupling makes to the gap is from HSE06 made self-consistent with it."], "values": {"band_gap_eV": 1.59, "gap_type": "direct", "valence_top_at": "M", "conduction_bottom_at": "M", "least_direct_gap_eV": 1.59, "band_gap_with_spin_orbit_eV": 1.6, "least_direct_gap_with_spin_orbit_eV": 1.6}, "structure": {"cell": {"a": 7.02, "c": 6.347}, "sites": [["Ta", "3d", 0.1352, 0.8648, 0], ["S", "1a", 0, 0, 0.273], ["Br", "3d", 0.5021, 0.4979, 0.2278], ["Br", "3d", 0.8299, 0.1701, 0.7319], ["Cl", "1b", "1/3", "2/3", 0.8056]], "relaxed_in": "r²SCAN+rVV10", "starting_structure": "a calculated one, made by putting other elements into a structure from the Materials Project or the Crystallography Open Database and relaxing it with the learned potential PET-OMat"}, "ground_state": {"method": "r²SCAN+rVV10", "program": "dft", "energy_above_hull_meV_per_atom": 9, "band_gap_eV": 1.01, "band_gap_with_spin_orbit_eV": 1.02, "magnetic_order": "none"}, "run_times": {"this_property": ["HSE06 single point with band energies, 2 runs (11 atoms): 7 s (18 k-points, bands at 1 k-point) and 23 s (80 k-points, bands at 4 k-points) on 16 vCPUs (AMD EPYC).", "HSE06+SOC single point with band energies (11 atoms, 18 k-points, bands at 1 k-point): 1.8 min on 16 vCPUs (Intel Xeon).", "Together these used 37 vCPU-minutes."]}}